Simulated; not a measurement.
{"formula": "C14H12CoN4O2", "space_group": "C2/c", "property": "refractive index and optical absorption", "method": {"name": "r²SCAN+rVV10 by independent particles, moved to HSE06's gap, without excitons, local fields, phonons or spin–orbit coupling", "program": "dft", "known_error": "We have no test on magnets, and in our tests on 54 other crystals with direct gaps over 1.2 eV, it missed the refractive index measured below the gap by 3% on average."}, "notes": ["The onsets share the error of HSE06's gap. In our tests on 44 magnetic insulators of 3d metals, HSE06 missed the measured gap, mostly an edge of absorption, by 0.7 eV on average, and was usually too wide.", "Coordinates of k are in the reciprocal axes of the conventional cell.", "The remaining notes are on the crystal's structure and ground state.", "Without a U, the gap in r²SCAN+rVV10 of a compound with moments on an open d shell can be several times too narrow.", "r²SCAN+rVV10 can choose the wrong magnetic order, or give one to a crystal that really has none."], "caution": "Some of these results are doubtful; see the notes after them.", "structure": {"cell": {"a": 16.674, "b": 4.362, "c": 18.502, "beta": 96.24}, "sites": [["Co", "4e", 0, 0.0458, 0.25], ["C", "8f", 0.0451, 0.3497, 0.3896], ["C", "8f", 0.0894, 0.4729, 0.9414], ["C", "8f", 0.1134, 0.2887, 0.6554], ["C", "8f", 0.1442, 0.3861, 0.3124], ["C", "8f", 0.1638, 0.355, 0.9274], ["C", "8f", 0.1915, 0.433, 0.8613], ["C", "8f", 0.2134, 0.1603, 0.9818], ["O", "8f", 0.152, 0.4407, 0.6178], ["N", "8f", 0.0713, 0.2824, 0.3253], ["N", "8f", 0.0757, 0.1385, 0.6931], ["H", "8f", -0.0134, 0.2567, 0.3981], ["H", "8f", 0.0666, 0.4263, 0.9929], ["H", "8f", 0.1639, 0.3197, 0.2607], ["H", "8f", 0.1766, 0.0807, 0.0235], ["H", "8f", 0.2354, -0.0393, 0.9544], ["H", "8f", 0.2495, 0.3504, 0.8481]], "relaxed_in": "r²SCAN+rVV10", "starting_structure": "a measured one from the Crystallography Open Database"}, "values": {"refractive_index_at_long_wavelengths": 1.69, "electronic_permittivity": 2.87, "refractive_index_at_589_nm": 1.72, "refractive_index_at_589_nm_by_polarisation": {"along b": 1.63, "at 44° from a": 1.69, "at 38° from c": 1.83}, "birefringence_at_long_wavelengths": 0.187, "birefringence_at_589_nm": 0.198, "abbe_number": 34, "onset_of_direct_absorption_at_1_per_μm_eV": 4.26, "onset_above_band_gap_eV": 0.26, "onset_of_direct_absorption_at_10_per_μm_eV": 5.85, "direct_absorption_at_589_nm_per_μm": 0, "efficiency_of_an_ideal_solar_cell_0.5_μm_thick_by_direct_absorption_percent": 0.0}, "ground_state": {"method": "r²SCAN+rVV10", "program": "dft", "energy_above_hull_meV_per_atom": 192, "magnetic_order": "ferromagnetic", "kind_of_order_is_decided_in_this_method": false}, "notes_on_the_results": {"notes": ["Every transition is moved up by 2.18 eV, which makes the least direct gap 4.05 eV, as in HSE06. The band gap in HSE06 is 4.01 eV, and without phonons nothing is absorbed between the two.", "The transition across r²SCAN+rVV10's least direct gap, at the zone-boundary point k = (1, 0, 0), is forbidden or nearly so: its Kane energy 2|p|²/m is under 0.01 eV. The first transition at that point whose mean Kane energy is 1 eV or more lies 2.11 eV higher.", "Some polarisation reaches 1 per μm at 4.25 eV, and each has done so by 4.56 eV. But they don't all reach it at once until 5.47 eV.", "Up to 11 eV, the mean ε₂, smoothed by 0.1 eV, has 5 peaks, of which the lowest in energy and the most prominent are 0.43 at 4.5 eV, 1.8 at 6.2 eV, 3.4 at 7.1 eV and 2.1 at 9.3 eV.", "The shift exceeds the gap that it corrects, so the strength of the absorption near the edge is uncertain. Where that absorption is strong, the index is uncertain too, even at long wavelengths. In a magnet one shift for all transitions is crude, and those within an ion's own shell, which colour many such crystals, are missing. Local fields would lower the index and the absorption most for light polarised perpendicular to its chains.", "The remaining notes are on the crystal's structure and ground state.", "Its volume ends 9% smaller and its cell's b ends 10% shorter than in the measured structure from which it began. The calculation leaves out thermal and zero-point expansion.", "The magnetic order is undecided, since the lowest states are too close to rank with confidence.", "The gap depends on the order: in r²SCAN+rVV10 and on the same k-points, another state, with opposed spins and no net moment, has a gap that is 0.13 eV wider."]}, "run_times": {"this_property": ["HSE06 single point with band energies (66 atoms, 15 k-points, bands at 6 k-points, spin-polarised): 63 s on 32 vCPUs (AMD EPYC).", "r²SCAN+rVV10 single point with independent-particle optics (66 atoms, 80 k-points, 20-point k-mesh for the optics, 291 bands, k·p interpolation between the k-points, spin-polarised): 1.9 min on 16 vCPUs (AMD EPYC).", "r²SCAN+rVV10 single point with independent-particle optics (66 atoms, 80 k-points, 1 k-point for the optics, 96 empty bands, spin-polarised): 2.8 min on 16 vCPUs (Intel Xeon).", "Together these used 1.8 vCPU-hours."]}}